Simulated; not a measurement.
{"formula": "Ba2Pt3Sn4Ge", "space_group": "P-4m2", "property": "Bader charges", "method": {"name": "r²SCAN, with Bader's analysis of the density", "program": "our DFT code", "known_error": "In our tests on over 100 crystals, our DFT code's and VASP's mean charges of an element differed by 0.01 e in the median, and by about 0.3 e at most, in perchlorates, where our DFT code's match a calculation with all the electrons."}, "notes": ["Sites are numbered by element in the order of the structure's list, and are given only where an element's atoms differ by 0.05 e or more.", "A Bader charge is not an oxidation state: in a salt it's usually smaller, and in an alloy it also counts how the atoms share the space.", "Our own script averages the atoms' charges, and gives any maximum of the density on a bond between two like atoms of a non-metal or metalloid to those atoms.", "Electrons between the atoms, as in an electride, count as an atom's unless the density has a maximum there.", "The values leave out spin–orbit coupling."], "structure": {"cell": {"a": 4.799, "c": 10.747}, "sites": [["Ba", "2g", 0, 0.5, 0.2455], ["Pt", "1a", 0, 0, 0], ["Pt", "2g", 0, 0.5, 0.62], ["Sn", "1c", 0.5, 0.5, 0.5], ["Sn", "1d", 0, 0, 0.5], ["Sn", "2g", 0, 0.5, 0.8699], ["Ge", "1b", 0.5, 0.5, 0]], "relaxed_in": "r²SCAN", "starting_structure": "a calculated one from the Alexandria database"}, "values": {"mean_charges_e": {"Ba": 1.29, "Pt": -1.28, "Sn": 0.42, "Ge": -0.41}, "charges_of_unlike_sites_e": {"Pt1": -1.15, "Pt2": -1.34, "Sn1": 0.5, "Sn2": 0.5, "Sn3": 0.33}, "mean_basin_volumes_Å3": {"Ba": 25.9, "Pt": 27.8, "Sn": 22.3, "Ge": 23.1}}, "ground_state": {"method": "r²SCAN", "program": "our DFT code", "energy_above_hull_meV_per_atom": 40, "magnetic_order": "none"}, "run_times": {"this_property": ["Our DFT code, r²SCAN single point with Bader charges (10 atoms, 384 k-points): 38 s on 4 vCPUs (AMD EPYC)."]}}